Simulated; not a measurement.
{"formula": "YbMgSn", "space_group": "P-62m", "property": "plasma frequency and Fermi velocity", "method": {"name": "r²SCAN", "program": "The DFT code and BoltzTraP2 26.3.1", "known_error": "In our tests on 28 metals, its plasma frequencies missed the measured ones by 13% in the median and were mostly too high, most of all in the magnets Fe and FeSn, at 1.7 and 2.6 times the measured."}, "notes": ["BoltzTraP2 interpolated the bands from 495 irreducible k-points. The sums over the Fermi surface are at 300 K, without spin–orbit coupling. The plasma frequency is Drude's, unscreened. All electrons are taken to have one mean free path λ, which isn't calculated. Correlations that make electrons heavier are left out.", "The remaining notes are on the crystal's structure and ground state.", "r²SCAN binds trivalent Yb too weakly, by about 0.6 eV for each Yb atom beyond its usual error, and divalent YbCl₂ by 0.4, in our tests against measurement. It also puts Yb's filled 4f levels too high, which narrows the gap of a compound of divalent Yb or closes it."], "caution": "Some of these results are doubtful; see the notes after them.", "values": {"plasma_frequency_eV": 0.89, "rms_fermi_velocity_1e5_m_per_s": 2.6, "resistivity_times_mean_free_path_1e-16_ohm_m2": 186, "lowest_plasma_frequency_eV": 0.76, "highest_plasma_frequency_eV": 1.11, "resistivity_times_mean_free_path_along_best_axis_1e-16_ohm_m2": 132, "resistivity_times_mean_free_path_along_worst_axis_1e-16_ohm_m2": 234}, "structure": {"cell": {"a": 7.587, "c": 4.664}, "sites": [["Yb", "3f", 0.4259, 0, 0], ["Mg", "3g", 0.754, 0, 0.5], ["Sn", "1a", 0, 0, 0], ["Sn", "2d", "1/3", "2/3", 0.5]], "relaxed_in": "r²SCAN", "starting_structure": "a calculated one from the Materials Project"}, "ground_state": {"method": "r²SCAN", "program": "dft", "energy_above_hull_meV_per_atom": 0, "magnetic_order": "none"}, "notes_on_the_results": {"notes": ["The plasma frequency is 0.76 eV in the ab plane and 1.11 along c, with a root mean square of 0.89. On their own k-mesh, these sums have 0.12 states per eV and atom at the Fermi level.", "The resistivity times λ is 234 × 10⁻¹⁶ Ω m² in the ab plane and 132 along c, with a harmonic mean of 186.", "In this method it has few carriers, whose number rests on a slight overlap of the bands, so these figures are only rough.", "The remaining notes are on the crystal's structure and ground state.", "Learned potentials relaxed some other structures of this formula and put them higher, and DFT didn't calculate them, so one may still be lower.", "The ground state's bands, in r²SCAN, touch or overlap only slightly, and that functional can close a real gap.", "Spin–orbit coupling takes the ground state's density of states at the Fermi level from 0.16 to 2.01 per eV per atom. So large a change may come from a sharp peak, and is then unreliable."]}, "run_times": {"this_property": ["r²SCAN single point with band energies (9 atoms, 243 k-points, bands at 42 k-points): 72 s on 4 vCPUs (AMD EPYC).", "r²SCAN single point with band energies, 6 runs (9 atoms, 243 k-points): from 20 s (bands at 96 k-points) to 47 s (bands at 495 k-points) on 16 vCPUs (AMD EPYC), summing to 3.8 min.", "BoltzTraP2, band interpolation and Boltzmann transport, 4 runs (9 atoms, 24 bands): from 6 s (42 irreducible k-points) to 12 s (495 irreducible k-points) on 4 vCPUs (Intel Xeon), summing to 34 s.", "Together these used 67 vCPU-minutes."]}}